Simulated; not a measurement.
{"formula": "PbMoCl6", "space_group": "C2/c", "property": "electric field gradients and quadrupole couplings", "method": {"name": "r²SCAN+U+rVV10 (U = 2.7 eV on Mo)", "program": "dft", "known_error": "In our tests on 74 crystals, none a known magnet or with a U, 83 quadrupole couplings lay typically 10% from the measured ones, but small ones can be far off, and in four salts with nearly degenerate d orbitals Fe's Mössbauer splittings were mostly 1.6 to 3 times too large."}, "notes": ["The gradients are for atoms at rest. Vzz is the tensor's principal value of largest size. A coupling is the size of eQVzz/h, for the isotope's tabulated quadrupole moment Q (Stone, IAEA, INDC(NDS)-0833, 2021). A site's number counts its element's sites in the structure's order.", "Spin–orbit coupling is left out, which can move the gradients at and beside Pb. In our tests it moved some heavy elements' by next to nothing, and Bi's in Bi₂Se₃ by over half.", "We haven't compared a gradient at Pb with measurement, so the known error doesn't cover it.", "The gradients are those of the magnetic state, whose order, uneven filling of the orbitals or slight distortion can give a site a gradient or an asymmetry that the structure's symmetry forbids. Where it makes a site's atoms differ, the largest is given. An NQR line leaves out the hyperfine field of that order, which would split it.", "The remaining notes are on the crystal's structure and ground state.", "r²SCAN+U+rVV10 can choose the wrong magnetic order, or give one to a crystal that really has none."], "caution": "The crystal's structure or ground state is in some doubt; see the notes after the results.", "structure": {"cell": {"a": 9.847, "b": 8.295, "c": 10.033, "beta": 88.84}, "sites": [["Pb", "4e", 0, 0.0242, 0.25], ["Mo", "4c", 0.25, 0.25, 0], ["Cl", "8f", 0.0351, 0.3276, 0.0877], ["Cl", "8f", 0.1719, 0.2824, 0.7787], ["Cl", "8f", 0.1767, 0.0301, 0.5016]], "relaxed_in": "r²SCAN+U+rVV10 (U = 2.7 eV on Mo)", "starting_structure": "a calculated one from the Alexandria database"}, "values": {"sites": {"Pb": {"Vzz_1e21_V_per_m2": 11.3, "asymmetry": 0.33}, "Mo": {"Vzz_1e21_V_per_m2": -11.9, "asymmetry": 0.26, "isotope": "95Mo", "quadrupole_coupling_size_MHz": 6.31, "highest_NQR_line_MHz": 1.87}, "Cl1": {"Vzz_1e21_V_per_m2": 9.49, "asymmetry": 0.55, "Vzz_axis": "towards a neighbouring Mo", "isotope": "35Cl", "quadrupole_coupling_size_MHz": 18.7, "highest_NQR_line_MHz": 9.83}, "Cl2": {"Vzz_1e21_V_per_m2": 9.33, "asymmetry": 0.5, "Vzz_axis": "towards a neighbouring Mo", "isotope": "35Cl", "quadrupole_coupling_size_MHz": 18.4, "highest_NQR_line_MHz": 9.59}, "Cl3": {"Vzz_1e21_V_per_m2": 9.03, "asymmetry": 0.7, "Vzz_axis": "towards a neighbouring Mo", "isotope": "35Cl", "quadrupole_coupling_size_MHz": 17.8, "highest_NQR_line_MHz": 9.62}}}, "ground_state": {"method": "r²SCAN+U+rVV10", "program": "dft", "energy_above_hull_meV_per_atom": 1, "magnetic_order": "antiferromagnetic"}, "notes_on_the_results": {"notes": ["By Löwdin's projections, Cl1's p orbital along the axis of Vzz holds 1.68 electrons, and the two across it 1.83 each on average; Cl2's p orbital along the axis of Vzz holds 1.69 electrons, and the two across it 1.84 each on average; Cl3's p orbital along the axis of Vzz holds 1.70 electrons, and the two across it 1.85 each on average. These counts move charge from anions to cations, so they compare only between sites with like neighbours, and to about 0.03 electron. In our tests an imbalance of under 0.2 electron followed the gradient poorly.", "The remaining notes are on the crystal's structure and ground state.", "The crystal's relaxation moved far from the starting structure.", "The electrons with a U may settle in several states, and this is the lowest that a search found in this cell.", "The gap in r²SCAN+U+rVV10 may be too narrow, but a U on Mo or W can also open a gap in a crystal that is really a metal."]}, "run_times": {"this_property": ["r²SCAN+U+rVV10 single point with electric field gradients (16 atoms, 100 k-points, spin-polarised): 80 s on 16 vCPUs (Intel Xeon).", "r²SCAN+U+rVV10 single point (16 atoms, 100 k-points, spin-polarised): 1.8 min on 16 vCPUs (Intel Xeon).", "Together these used 49 vCPU-minutes."]}}